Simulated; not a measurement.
{"formula": "Sr4SnO6", "space_group": "R-3c", "property": "lattice thermal conductivity", "of": {"temperature_K": 300}, "method": {"name": "the phonons' Boltzmann equation with three-phonon, four-phonon and isotope scattering, and wave-like tunnelling between branches, on forces from r²SCAN", "program": "The DFT code, phono3py 4.13 and FourPhonon 1.3, with our own scripts for the force constants", "known_error": "In our test of r²SCAN near 300 K on 44 crystals that are bonded in three dimensions, it lay typically 13% above single crystals' measured values and 50% above polycrystals', and one in ten was off by a factor of 2."}, "notes": ["The crystal is taken as perfectly ordered, and any mixing of its elements on one kind of site, as in a solid solution, would usually lower the conductivity, and greatly if their masses differ widely.", "The conductivity is a mean over directions, for the perfect lattice as it is at 0 K, whether or not that survives to this temperature.", "The force constants were fitted to the forces in 64 randomly displaced supercells, with Born charges found by perturbation theory with r²SCAN.", "The strongest bonds set the cubic forces' share, which says little of a loosely held atom.", "The carriers' medians are weighted by the heat that each mode carries, and that of the free path needn't be the product of the other two. These medians follow whichever modes still carry the heat, so more scattering can raise them.", "Branches are counted from the lowest at each wavevector.", "The phonons' mesh has 375 wavevectors, and a listed mode's share of the heat is that of all its equivalent wavevectors together. The modes nearest Γ also stand for the longer waves that the mesh misses, so their shares, and those of the lowest frequencies, depend on the mesh.", "Tunnelling between branches is in the conductivity, and is left out of the shares of the heat and of the medians.", "The grains' walls are taken to scatter every phonon. The values by axis within one grain have the bulk crystal's tunnelling.", "An element's sites are numbered in the order in which the structure lists them.", "Wavevectors q are in the reciprocal axes of the conventional cell.", "The values leave out spin–orbit coupling.", "The remaining notes are on the crystal's structure and ground state.", "The gap in r²SCAN is typically 20 to 30% too narrow, by our tests."], "structure": {"cell": {"a": 9.895, "c": 12.044}, "sites": [["Sr", "6a", 0, 0, 0.25], ["Sr", "18e", 0.3597, 0, 0.25], ["Sn", "6b", 0, 0, 0], ["O", "36f", 0.0275, 0.1851, 0.3987]], "relaxed_in": "r²SCAN", "starting_structure": "a calculated one from the Alexandria database"}, "values": {"conductivity_W_per_m_K": 3.6, "conductivity_by_axis_W_per_m_K": {"a": 3.0, "b": 3.0, "c": 4.7}, "isotopically_pure_conductivity_W_per_m_K": 3.6, "conductivity_in_100_nm_grains_W_per_m_K": 2.8, "conductivity_by_axis_within_one_100_nm_grain_W_per_m_K": {"a": 2.3, "b": 2.3, "c": 3.7}, "frequency_below_which_heat_is_carried_in_100_nm_grains_cm-1": {"50%": 74, "90%": 237}, "percent_of_heat_by_the_lowest_three_branches_in_100_nm_grains": 52, "lattice_thermal_diffusivity_mm2_per_s": 1.6, "isochoric_heat_capacity_MJ_per_m3_K": 2.28, "heat_carriers": {"median_free_path_nm": 22, "median_speed_km_per_s": 2.8, "median_lifetime_ps": 6.4, "percent_of_heat_capacity_that_carries_half_the_heat": 0.91}, "frequency_below_which_heat_is_carried_cm-1": {"50%": 60, "90%": 195}, "percent_of_heat_by_frequency_cm-1": {"0 to 50": 38, "50 to 100": 34, "100 to 150": 12, "150 to 200": 6, "200 to 250": 3, "250 to 300": 2, "over 300": 5}, "percent_of_heat_by_branch": {"1": 19, "2": 23, "3": 21, "4": 7, "5": 3, "6": 0, "7 to 66": 28}, "modes_that_carry_the_most_heat": [{"branch": 3, "at": "q = (1/5, 0, 0)", "equivalent_wavevectors": 6, "frequency_cm-1": 40, "speed_km_per_s": 5.0, "lifetime_ps": 18, "percent_of_heat": 5.7}, {"branch": 3, "at": "q = (0, 0, 1/5)", "equivalent_wavevectors": 2, "frequency_cm-1": 36, "speed_km_per_s": 6.3, "lifetime_ps": 35, "percent_of_heat": 4.0}, {"branch": 1, "at": "q = (1/5, 0, 0)", "equivalent_wavevectors": 6, "frequency_cm-1": 22, "speed_km_per_s": 2.8, "lifetime_ps": 37, "percent_of_heat": 3.6}, {"branch": 3, "at": "q = (1/5, 0, 1/5)", "equivalent_wavevectors": 6, "frequency_cm-1": 53, "speed_km_per_s": 5.3, "lifetime_ps": 11, "percent_of_heat": 3.1}, {"branch": 2, "at": "q = (1/5, 0, 1/5)", "equivalent_wavevectors": 6, "frequency_cm-1": 32, "speed_km_per_s": 3.3, "lifetime_ps": 28, "percent_of_heat": 3.0}, {"branch": 3, "at": "q = (0, 1/5, 1/5)", "equivalent_wavevectors": 6, "frequency_cm-1": 51, "speed_km_per_s": 5.3, "lifetime_ps": 11, "percent_of_heat": 2.9}, {"branch": 2, "at": "q = (0, 1/5, 1/5)", "equivalent_wavevectors": 6, "frequency_cm-1": 32, "speed_km_per_s": 3.2, "lifetime_ps": 28, "percent_of_heat": 2.9}, {"branch": 2, "at": "q = (1/5, 0, 0)", "equivalent_wavevectors": 6, "frequency_cm-1": 24, "speed_km_per_s": 3.0, "lifetime_ps": 24, "percent_of_heat": 2.8}], "heat_capacity_weighted_anharmonic_linewidth_percent_of_frequency": 2.4, "cubic_forces_at_classical_thermal_displacements_percent_of_harmonic": 17, "four_phonon_percent_of_heat_carrying_phonons_scattering": 8, "tunnelling_percent_of_conductivity": 13}, "ground_state": {"method": "r²SCAN", "program": "dft", "energy_above_hull_meV_per_atom": 25, "magnetic_order": "none"}, "notes_on_the_results": {"notes": ["The conductivity would be 8% higher without four-phonon scattering, and unchanged in the relaxation-time approximation.", "Our own correction for the longest sound waves, which phono3py's mesh samples poorly, gives 12% of the conductivity.", "Tunnelling isn't calculated again for the mean values without four-phonon scattering, with one isotope of each element and in grains, but is held at 0.45 W/(m K).", "By the fitted force constants, the lowest optical mode at Γ is 73 cm⁻¹, moving the atoms mostly perpendicular to c, with 86% of its kinetic energy on Sr (61% on Sr1 and 25% on Sr2) and 14% on O; and the lowest mode of the waves that double the cell, at q = (1/2, 0, 1/2), is 57 cm⁻¹, moving the atoms mostly perpendicular to c, with 76% of its kinetic energy on Sr (45% on Sr2 and 31% on Sr1), 13% on O and 11% on Sn.", "A separate calculation of its harmonic spectrum, by frozen waves, found no imaginary mode at its own wavevectors."]}, "run_times": {"this_property": ["Drawing of randomly displaced supercells: 2 s on 4 vCPUs (Intel Xeon).", "r²SCAN single point, 68 runs: from 8 s (66 atoms, 4 k-points) to 1.9 min (110 atoms, 2×2×2 k-mesh) on 16 vCPUs, summing to 21 min.", "r²SCAN DFPT permittivity and Born charges with their ground state (22 atoms, 32 k-points, further k-points of its own for the field's response): 27 s on 4 vCPUs (AMD EPYC 9R45).", "phono3py and FourPhonon, phonon Boltzmann transport with three-phonon scattering and randomly sampled four-phonon processes, after a fit of force constants to given forces (22 atoms, 375 three-phonon q-points): 5.5 min on 16 vCPUs (Intel Xeon).", "Together these used 7.1 vCPU-hours."]}}